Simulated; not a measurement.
{"formula": "LaN", "space_group": "Fm-3m", "property": "sound speeds, the Debye temperature, and rough estimates of the thermal conductivity", "method": {"name": "Christoffel's equation for sound, starting from the crystal as relaxed in LDA", "program": "dft", "run_in": "LDA", "by_quantity": ["Debye temperature, longitudinal speed of sound, transverse speed of sound: LDA, from the elastic constants"], "in_general": "The elastic constants, from strained cells in the ground state's own method, give the speeds and the Debye temperature. Cahill's model gives the conductivity of a glass, and Slack's formula a rough one for the crystal, with no scattering calculated and the anharmonicity guessed from Poisson's ratio. In our test on 51 measured crystals, with r²SCAN's elastic constants, Slack's was typically off by a factor of 2.6, either way. The ground state's own program gives the stresses. Our own scripts fit the elastic constants to them, and apply the published formulas."}, "structure": {"cell": {"a": 5.216}, "sites": [["La", "4a", 0, 0, 0], ["N", "4b", 0.5, 0.5, 0.5]], "relaxed_in": "LDA", "starting_structure": "a measured one from the Crystallography Open Database"}, "values": {"longitudinal_sound_speed_of_a_polycrystal_in_km/s": 5.67, "shear_sound_speed_of_a_polycrystal_in_km/s": 3.14, "Debye_mean_of_the_sound_speeds_in_km/s": 3.5, "highest_sound_speed_in_any_direction_in_km/s": 5.7, "lowest_sound_speed_in_any_direction_in_km/s": 3.11, "acoustic_impedance_of_a_polycrystal_in_MRayl": 40.6, "Debye_temperature_from_the_elastic_constants_in_K": 399, "least_lattice_thermal_conductivity_at_300_K_by_Cahill's_model_in_W/(m_K)": 0.87, "lattice_thermal_conductivity_at_300_K_by_Slack's_formula_in_W/(m_K)": null}, "notes_on_the_results": {"notes": ["Sound, from the elastic constants by the DFT code's LDA: in a polycrystal 5.67 km/s lengthwise and 3.14 in shear, from a bulk modulus of 136 GPa, a shear modulus of 70.6 GPa and a density of 7.16 g/cm³. Its acoustic impedance is 40.6 MRayl.", "The three waves' speeds in km/s are 5.70, 3.11 and 3.11 along a. Over all directions they range from 3.11 to 5.70.", "Debye temperature: 399 K, from a mean speed of 3.50 km/s, which is over the single crystal's directions and weights the slowest waves most.", "Cahill's model gives 0.87 W/(m K) at 300 K for the conductivity that its lattice would have as a glass, which is roughly the least that it could have.", "In LDA it is a metal, whose electrons carry and scatter heat, so Slack's estimate is left out."]}, "run_times": {"this_calculation": ["LDA relaxation in a fixed cell for the elastic constants, 2 runs (2 atoms, 22×22×22 k-mesh, 1 step): 2 to 3 s each on 16 vCPUs (AMD EPYC)."]}}